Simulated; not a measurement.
{"material": "WIr₃ on Ge(001)", "family": "metallic compounds on silicon and germanium", "design": {"semiconductor": "Ge", "face": "(001)", "contact": "WIr3"}, "name": "WIr₃ on Ge(001)", "semiconductor": "Ge", "semiconductor_face": "(001)", "contact": "WIr3", "contact_structure": "relaxed from COD 1538094", "contact_space_group": "P6_3/mmc", "spin": "none, so any magnetic order is left out", "terminating_element": null, "segregated_element": null, "method": "Periodic cells of alternating semiconductor and contact, each with two interfaces and its own orientation of the contact, which takes the strain. The learned potential PET-MAD chose each cell's endings and arrangement. Our DFT code then relaxed all but the semiconductor's middle in r²SCAN (PAW, 480 eV). A barrier joins r²SCAN's Fermi level to the bulk's HSE06 band edges through the electrostatic potential in that middle, with spin–orbit coupling in the valence edge. It and the interface energy are means of the cell's two interfaces. The interface energy is against the bulk semiconductor and the strained contact, whose strain energy is the learned potential's, at the chemical potentials given, which are in the middle of any range that is left free, and against the pure element for any added atoms. That with no reservoir has each cell at the potentials that favour it least, of those that the two crystals allow. A relaxation has settled once its forces are under 0.12 eV/Å and the next step promises under 0.03 eV, or once they are under 0.35 eV/Å and two steps have gained under 0.03 eV.", "check_against_measurements": {"summary": "This method failed its comparison with measurements on such contacts. Against published barriers of 12 compound contacts on Si and Ge, half of them sputtered nitrides and most with one reading, it was 0.30 eV off (root mean square). The difference between two contacts was 0.36 eV off, which is worse than the 0.26 eV of predicting none, and had the right sign in only 7 of 18 pairs that differ by 0.2 eV or more. Three of the nitrides, including the worst miss, had an amorphous layer at the interface, which the calculation lacks, but it fails without them too. SiGe and interface energies are unchecked. So these values are this method's, and aren't known to be a real contact's.", "properties": {}}, "known_limit": "In the comparison with measurements, six of the seven contacts on Ge whose electron barriers were calculated under 0.35 eV measure 0.49 to 0.60 eV. So a low calculated electron barrier on Ge, or a high one for holes, is probably not a real contact's.", "notes": ["every interface is clean and at 0 K; the search lets the outer 3 to 4 Å of each crystal mix, which for a reactive metal can take up most or all of the contact, as that may be only 11 Å thick", "the search is short and can miss the lowest arrangement, and the barriers have no image lowering or band bending", "the k-mesh is shifted to leave out the zone's centre, so states at a band's very edge aren't sampled; a negative barrier means that the Fermi level lies in the band, and its size is rough", "VASP supplied the band edges' small steps from the k-mesh to the true extrema, and the spin–orbit shift"], "caution": "Some of these results are doubtful; see the notes after them.", "electron_barrier_eV": 0.66, "hole_barrier_eV": -0.01, "hse06_band_gap_eV": 0.65, "interface_energy_J_per_m2": 1.13, "interface_energy_with_no_reservoir_J_per_m2": 1.34, "values_are": "means over the cells", "cells_without_a_result": 0, "barrier_standard_error_eV": 0.08, "barrier_standard_error_is": "from the 0.14 eV by which such a contact's cells usually scatter", "chemical_potentials_against_the_elements_eV": {"Ge": 0.0, "W": -0.73, "Ir": -0.24}, "cells": [{"contact_face": "(10-10)", "contact_strains_percent": [3.0, -3.2], "area_angstrom2": 96.6, "formula": "Ge110Ir64W16", "electron_barrier_eV": 0.76, "hole_barrier_eV": -0.1, "interface_energy_J_per_m2": 0.97, "rough_electron_barriers_at_the_semiconductors_upper_and_lower_faces_from_the_field_in_its_middle_eV": [0.84, 0.67], "k_mesh": [6, 2, 1], "largest_force_eV_per_angstrom": 0.054, "relaxation_settled": true, "thickest_mixed_layer_angstrom": 3.0, "contact_atoms": 80, "contact_atoms_over_3.6_angstrom_from_the_semiconductors": 36, "structure_from_the_learned_potential": {"lattice_angstrom": [[4.013, 4.013, 0.0], [-12.04, 12.04, 0.0], [0.728, -4.512, 37.4]], "species": ["Ir", "W", "Ir", "W", "Ir", "Ir", "W", "W", "Ir", "Ir", "Ir", "Ir", "Ir", "Ir", "Ir", "Ir", "Ge", "Ge", "Ir", "Ir", "Ir", "Ir", "Ir", "Ge", "Ge", "Ge", "Ge", "Ge", "Ir", "Ge", "Ir", "Ir", "Ge", "Ge", "Ge", "Ge", "Ge", "Ge", "Ge", "Ge", "Ge", "Ge", "Ge", "Ge", "Ge", "Ge", "Ge", "Ge", "Ge", "Ge", "Ge", "Ge", "Ge", "Ge", "Ge", "Ge", "Ge", "Ge", "Ge", "Ge", "Ge", "Ge", "Ge", "Ge", "Ge", "Ge", "Ge", "Ge", "Ge", "Ge", "Ge", "Ge", "Ge", "Ge", "Ge", "Ge", "Ge", "Ge", "Ge", "Ge", "Ge", "Ge", "Ge", "Ge", "Ge", "Ge", "Ge", "Ge", "Ge", "Ge", "Ge", "Ge", "Ge", "Ge", "Ge", "Ge", "Ge", "Ge", "Ge", "Ge", "Ge", "Ge", "Ge", "Ge", "Ge", "Ge", "Ge", "Ge", "Ge", "Ge", "Ge", "Ge", "Ge", "Ge", "Ge", "Ge", "Ge", "Ge", "Ge", "Ge", "Ir", "Ge", "Ge", "Ge", "Ir", "Ge", "Ge", "Ge", "Ge", "Ge", "Ge", "Ge", "Ge", "Ge", "Ir", "Ge", "Ir", "Ir", "Ir", "Ir", "Ir", "Ge", "Ir", "Ir", "Ir", "Ir", "Ir", "Ir", "Ir", "Ir", "W", "W", "W", "Ir", "Ir", "Ir", "W", "Ir", "W", "W", "W", "W", "Ir", "Ir", "Ir", "Ir", "Ir", "Ir", "Ir", "Ir", "Ir", "Ir", "Ir", "Ir", "Ir", "Ir", "Ir", "Ir", "Ir", "Ir", "Ir", "Ir", "Ir", "Ir", "Ir", "Ir", "W", "W", "W", "W"], "cartesian_positions_angstrom": [[-5.63, 9.078, -14.682], [2.375, 5.062, -14.663], [0.354, 3.018, -14.633], [-3.692, 11.01, -14.68], [-8.644, 12.102, -14.562], [-2.616, 6.062, -14.555], [-6.657, 14.054, -14.566], [-0.677, 8.058, -14.563], [-3.154, 8.589, -13.882], [-8.141, 9.467, -13.846], [-6.133, 11.524, -13.884], [-5.211, 6.549, -13.864], [-2.201, 3.547, -13.849], [-11.185, 12.573, -13.788], [-9.167, 14.661, -13.694], [-0.043, 5.484, -13.722], [-6.736, 7.86, -12.25], [-0.367, 3.44, -12.207], [-7.496, 13.05, -12.137], [-9.647, 10.993, -12.251], [-1.599, 7.067, -12.162], [-4.996, 9.838, -12.083], [-3.628, 5.167, -12.041], [3.121, 4.431, -12.042], [-4.003, 7.615, -11.778], [-9.876, 13.383, -11.689], [-7.318, 10.609, -11.552], [0.804, 6.704, -11.574], [-4.902, 12.593, -11.154], [-1.541, 8.995, -10.618], [-1.258, 1.982, -10.265], [-3.117, 10.669, -10.168], [-6.599, 14.239, -10.139], [-2.127, 5.74, -10.094], [-5.411, 10.026, -9.635], [1.153, 2.041, -9.609], [2.034, 4.223, -8.686], [-1.799, 3.752, -8.63], [-2.024, 7.754, -8.497], [-6.036, 7.932, -8.486], [-5.84, 12.22, -8.649], [-10.205, 12.032, -8.434], [-3.912, 3.943, -7.211], [-7.999, 12.06, -7.26], [0.085, 4.107, -7.11], [-4.012, 7.981, -7.078], [3.888, 3.971, -7.024], [-7.99, 8.142, -7.031], [-8.015, 10.139, -5.67], [-8.048, 13.995, -5.687], [-4.004, 5.949, -5.707], [-4.02, 10.055, -5.699], [0.008, 2.043, -5.705], [0.005, 6.049, -5.661], [-2.007, 10.033, -4.257], [-6.02, 10.033, -4.257], [2.007, 6.02, -4.257], [-2.007, 6.02, -4.257], [-6.02, 14.047, -4.257], [2.007, 2.007, -4.257], [-6.02, 8.027, -2.838], [-6.02, 12.04, -2.838], [-2.007, 4.013, -2.838], [-2.007, 8.027, -2.838], [-10.033, 12.04, -2.838], [2.007, 4.013, -2.838], [0.0, 8.027, -1.419], [-4.013, 8.027, -1.419], [4.013, 4.013, -1.419], [0.0, 4.013, -1.419], [-4.013, 12.04, -1.419], [-8.027, 12.04, -1.419], [-4.013, 6.02, 0.0], [-4.013, 10.033, 0.0], [0.0, 2.007, 0.0], [0.0, 6.02, 0.0], [-8.027, 10.033, 0.0], [-8.027, 14.047, 0.0], [2.007, 6.02, 1.419], [-2.007, 6.02, 1.419], [-6.02, 14.047, 1.419], [2.007, 2.007, 1.419], [-2.007, 10.033, 1.419], [-6.02, 10.033, 1.419], [-2.007, 4.013, 2.838], [-2.007, 8.027, 2.838], [-10.033, 12.04, 2.838], [2.007, 4.013, 2.838], [-6.02, 8.027, 2.838], [-6.02, 12.04, 2.838], [4.013, 4.013, 4.257], [0.0, 4.013, 4.257], [-4.013, 12.04, 4.257], [-8.027, 12.04, 4.257], [0.0, 8.027, 4.257], [-4.013, 8.027, 4.257], [-0.0, 2.011, 5.674], [-0.038, 6.029, 5.728], [-8.021, 10.03, 5.653], [-8.087, 14.036, 5.666], [-3.951, 6.015, 5.714], [-3.993, 10.038, 5.684], [-6.018, 10.03, 7.077], [2.01, 5.979, 7.087], [-1.957, 10.021, 7.099], [-6.051, 13.994, 7.002], [1.966, 2.008, 7.148], [-2.004, 6.055, 7.287], [-10.196, 11.936, 8.412], [-5.93, 8.022, 8.479], [-1.94, 3.892, 8.591], [2.067, 4.034, 8.593], [-6.078, 12.036, 8.497], [-2.073, 8.182, 8.736], [-8.227, 12.126, 9.792], [-7.97, 8.145, 9.793], [-3.938, 3.974, 10.042], [0.107, 3.822, 10.072], [-8.001, 15.79, 10.094], [-4.194, 8.67, 10.129], [-5.19, 10.692, 11.281], [-7.645, 10.162, 11.188], [-0.378, 5.919, 11.312], [1.038, 1.764, 11.361], [-8.468, 13.838, 11.519], [-2.69, 5.267, 11.815], [-6.195, 12.944, 11.946], [-3.834, 7.356, 12.165], [-3.726, 11.368, 13.154], [-9.263, 12.204, 13.188], [-5.856, 9.432, 13.323], [0.029, 3.612, 13.44], [2.091, 5.666, 13.573], [-0.924, 8.523, 13.584], [-8.413, 9.897, 13.651], [-8.15, 14.925, 13.666], [-0.31, 6.07, 13.838], [0.49, 1.165, 13.882], [-5.443, 7.008, 13.944], [-2.38, 4.092, 13.96], [-3.39, 8.972, 13.993], [-6.36, 12.293, 14.291], [-4.981, 10.607, 15.542], [-9.928, 11.59, 15.524], [1.112, 4.484, 15.629], [-6.965, 8.573, 15.615], [-7.96, 13.563, 15.664], [-1.915, 7.493, 15.652], [-3.903, 5.571, 15.671], [-0.901, 2.556, 15.732], [-4.421, 8.054, 16.356], [-1.402, 5.063, 16.372], [1.586, 2.025, 16.413], [-2.45, 10.065, 16.373], [0.6, 7.039, 16.381], [3.637, 4.061, 16.412], [-7.485, 11.023, 16.443], [-5.392, 13.133, 16.466], [-3.916, 11.566, 17.985], [-6.928, 14.594, 17.989], [2.087, 5.536, 18.008], [-0.926, 8.553, 17.936], [-5.929, 9.561, 18.003], [-8.953, 12.558, 18.018], [0.106, 3.552, 18.063], [-2.924, 6.549, 18.026], [-8.435, 10.071, 18.83], [0.592, 1.029, 18.794], [-2.431, 4.025, 18.776], [-5.443, 7.044, 18.772], [-6.426, 12.078, 18.792], [2.613, 3.043, 18.806], [-0.399, 6.064, 18.794], [-3.424, 9.066, 18.782], [-4.918, 10.584, 20.41], [-7.932, 13.576, 20.409], [1.117, 4.556, 20.421], [-1.917, 7.564, 20.388], [-6.946, 8.546, 20.401], [-9.95, 11.562, 20.429], [-0.933, 2.519, 20.407], [-3.94, 5.532, 20.366], [-7.425, 11.057, 21.202], [1.564, 2.032, 21.191], [-1.406, 5.04, 21.124], [-4.441, 8.059, 21.148], [-5.41, 13.076, 21.245], [3.602, 4.053, 21.233], [0.594, 7.041, 21.218], [-2.434, 10.072, 21.221]]}, "structure_relaxed_in_r2scan": {"lattice_angstrom": [[4.013, 4.013, 0.0], [-12.04, 12.04, 0.0], [0.749, -4.486, 37.32]], "species": ["Ir", "W", "Ir", "W", "Ir", "Ir", "W", "W", "Ir", "Ir", "Ir", "Ir", "Ir", "Ir", "Ir", "Ir", "Ge", "Ge", "Ir", "Ir", "Ir", "Ir", "Ir", "Ge", "Ge", "Ge", "Ge", "Ge", "Ir", "Ge", "Ir", "Ir", "Ge", "Ge", "Ge", "Ge", "Ge", "Ge", "Ge", "Ge", "Ge", "Ge", "Ge", "Ge", "Ge", "Ge", "Ge", "Ge", "Ge", "Ge", "Ge", "Ge", "Ge", "Ge", "Ge", "Ge", "Ge", "Ge", "Ge", "Ge", "Ge", "Ge", "Ge", "Ge", "Ge", "Ge", "Ge", "Ge", "Ge", "Ge", "Ge", "Ge", "Ge", "Ge", "Ge", "Ge", "Ge", "Ge", "Ge", "Ge", "Ge", "Ge", "Ge", "Ge", "Ge", "Ge", "Ge", "Ge", "Ge", "Ge", "Ge", "Ge", "Ge", "Ge", "Ge", "Ge", "Ge", "Ge", "Ge", "Ge", "Ge", "Ge", "Ge", "Ge", "Ge", "Ge", "Ge", "Ge", "Ge", "Ge", "Ge", "Ge", "Ge", "Ge", "Ge", "Ge", "Ge", "Ge", "Ge", "Ge", "Ir", "Ge", "Ge", "Ge", "Ir", "Ge", "Ge", "Ge", "Ge", "Ge", "Ge", "Ge", "Ge", "Ge", "Ir", "Ge", "Ir", "Ir", "Ir", "Ir", "Ir", "Ge", "Ir", "Ir", "Ir", "Ir", "Ir", "Ir", "Ir", "Ir", "W", "W", "W", "Ir", "Ir", "Ir", "W", "Ir", "W", "W", "W", "W", "Ir", "Ir", "Ir", "Ir", "Ir", "Ir", "Ir", "Ir", "Ir", "Ir", "Ir", "Ir", "Ir", "Ir", "Ir", "Ir", "Ir", "Ir", "Ir", "Ir", "Ir", "Ir", "Ir", "Ir", "W", "W", "W", "W"], "cartesian_positions_angstrom": [[-5.657, 9.056, -14.618], [2.321, 5.036, -14.656], [0.342, 2.99, -14.596], [-3.716, 11.0, -14.672], [-8.698, 12.096, -14.517], [-2.646, 6.03, -14.49], [-6.68, 14.05, -14.533], [-0.677, 8.031, -14.55], [-3.163, 8.564, -13.889], [-8.16, 9.439, -13.84], [-6.167, 11.518, -13.899], [-5.235, 6.53, -13.853], [-2.202, 3.516, -13.84], [-11.218, 12.548, -13.773], [-9.172, 14.638, -13.673], [-0.083, 5.453, -13.729], [-6.77, 7.84, -12.267], [-0.383, 3.44, -12.198], [-7.502, 13.035, -12.134], [-9.683, 10.959, -12.258], [-1.629, 7.07, -12.198], [-4.953, 9.87, -12.109], [-3.656, 5.134, -12.05], [3.112, 4.394, -12.002], [-4.051, 7.587, -11.796], [-9.893, 13.357, -11.661], [-7.331, 10.579, -11.601], [0.763, 6.664, -11.541], [-4.946, 12.56, -11.068], [-1.562, 8.995, -10.618], [-1.287, 1.968, -10.25], [-3.097, 10.69, -10.138], [-6.621, 14.229, -10.126], [-2.138, 5.735, -10.107], [-5.39, 9.981, -9.67], [1.118, 2.02, -9.583], [2.048, 4.18, -8.664], [-1.784, 3.767, -8.635], [-2.043, 7.719, -8.476], [-5.991, 7.927, -8.449], [-5.833, 12.164, -8.626], [-10.188, 12.027, -8.404], [-3.902, 3.957, -7.226], [-8.003, 12.049, -7.239], [0.094, 4.103, -7.106], [-3.994, 7.999, -7.033], [3.892, 3.962, -7.011], [-7.974, 8.114, -7.024], [-8.008, 10.116, -5.661], [-8.045, 13.996, -5.674], [-4.001, 5.938, -5.699], [-4.018, 10.051, -5.667], [0.008, 2.041, -5.696], [0.002, 6.049, -5.666], [-2.007, 10.033, -4.257], [-6.02, 10.033, -4.257], [2.007, 6.02, -4.257], [-2.007, 6.02, -4.257], [-6.02, 14.047, -4.257], [2.007, 2.007, -4.257], [-6.02, 8.027, -2.838], [-6.02, 12.04, -2.838], [-2.007, 4.013, -2.838], [-2.007, 8.027, -2.838], [-10.033, 12.04, -2.838], [2.007, 4.013, -2.838], [0.0, 8.027, -1.419], [-4.013, 8.027, -1.419], [4.013, 4.013, -1.419], [0.0, 4.013, -1.419], [-4.013, 12.04, -1.419], [-8.027, 12.04, -1.419], [-4.013, 6.02, 0.0], [-4.013, 10.033, 0.0], [0.0, 2.007, 0.0], [0.0, 6.02, 0.0], [-8.027, 10.033, 0.0], [-8.027, 14.047, 0.0], [2.007, 6.02, 1.419], [-2.007, 6.02, 1.419], [-6.02, 14.047, 1.419], [2.007, 2.007, 1.419], [-2.007, 10.033, 1.419], [-6.02, 10.033, 1.419], [-2.007, 4.013, 2.838], [-2.007, 8.027, 2.838], [-10.033, 12.04, 2.838], [2.007, 4.013, 2.838], [-6.02, 8.027, 2.838], [-6.02, 12.04, 2.838], [4.013, 4.013, 4.257], [0.0, 4.013, 4.257], [-4.013, 12.04, 4.257], [-8.027, 12.04, 4.257], [0.0, 8.027, 4.257], [-4.013, 8.027, 4.257], [0.007, 2.01, 5.675], [-0.036, 6.03, 5.73], [-8.009, 10.033, 5.638], [-8.072, 14.033, 5.664], [-3.951, 6.012, 5.714], [-3.979, 10.034, 5.672], [-6.006, 10.041, 7.045], [2.011, 5.985, 7.081], [-1.959, 10.019, 7.092], [-6.021, 14.02, 6.991], [1.982, 2.017, 7.139], [-2.001, 6.044, 7.288], [-10.178, 11.949, 8.421], [-5.937, 8.038, 8.448], [-1.933, 3.884, 8.596], [2.079, 4.042, 8.592], [-6.051, 12.041, 8.454], [-2.067, 8.167, 8.733], [-8.169, 12.185, 9.746], [-7.95, 8.136, 9.815], [-3.938, 3.966, 10.046], [0.111, 3.851, 10.076], [-8.001, 15.8, 10.081], [-4.187, 8.694, 10.075], [-5.188, 10.688, 11.28], [-7.634, 10.188, 11.188], [-0.426, 5.934, 11.33], [1.024, 1.768, 11.348], [-8.47, 13.835, 11.504], [-2.73, 5.275, 11.795], [-6.185, 12.952, 11.91], [-3.878, 7.376, 12.124], [-3.771, 11.412, 13.229], [-9.336, 12.198, 13.127], [-5.883, 9.413, 13.267], [0.01, 3.592, 13.39], [2.098, 5.672, 13.5], [-0.922, 8.53, 13.576], [-8.378, 9.925, 13.659], [-8.229, 14.911, 13.638], [-0.306, 6.038, 13.9], [0.494, 1.132, 13.935], [-5.451, 7.042, 13.973], [-2.385, 4.103, 13.99], [-3.408, 8.979, 13.984], [-6.379, 12.33, 14.277], [-5.005, 10.625, 15.52], [-9.921, 11.595, 15.53], [1.142, 4.5, 15.636], [-6.969, 8.552, 15.636], [-7.966, 13.569, 15.674], [-1.922, 7.515, 15.65], [-3.933, 5.564, 15.683], [-0.928, 2.554, 15.716], [-4.428, 8.07, 16.298], [-1.396, 5.071, 16.325], [1.578, 2.022, 16.372], [-2.472, 10.056, 16.322], [0.586, 7.042, 16.323], [3.659, 4.066, 16.361], [-7.512, 11.013, 16.415], [-5.414, 13.125, 16.438], [-3.929, 11.564, 17.955], [-6.938, 14.594, 17.962], [2.086, 5.539, 17.965], [-0.929, 8.555, 17.914], [-5.923, 9.564, 17.989], [-8.953, 12.569, 18.01], [0.093, 3.557, 18.031], [-2.926, 6.551, 17.999], [-8.431, 10.083, 18.782], [0.596, 1.038, 18.758], [-2.44, 4.024, 18.729], [-5.456, 7.038, 18.729], [-6.429, 12.088, 18.758], [2.615, 3.053, 18.744], [-0.396, 6.076, 18.74], [-3.418, 9.072, 18.744], [-4.922, 10.585, 20.367], [-7.94, 13.579, 20.382], [1.109, 4.565, 20.373], [-1.923, 7.563, 20.347], [-6.955, 8.542, 20.364], [-9.951, 11.571, 20.393], [-0.941, 2.525, 20.375], [-3.932, 5.545, 20.334], [-7.427, 11.055, 21.143], [1.56, 2.046, 21.114], [-1.409, 5.051, 21.072], [-4.445, 8.062, 21.075], [-5.414, 13.068, 21.184], [3.594, 4.054, 21.185], [0.588, 7.048, 21.164], [-2.44, 10.065, 21.164]]}}, {"contact_face": "(10-10)", "contact_strains_percent": [4.6, -4.6], "area_angstrom2": 96.6, "formula": "Ge102Ir62W16", "electron_barrier_eV": 0.65, "hole_barrier_eV": -0.0, "interface_energy_J_per_m2": 0.93, "rough_electron_barriers_at_the_semiconductors_upper_and_lower_faces_from_the_field_in_its_middle_eV": [0.71, 0.6], "k_mesh": [4, 4, 1], "largest_force_eV_per_angstrom": 0.043, "relaxation_settled": true, "thickest_mixed_layer_angstrom": 1.9, "contact_atoms": 78, "contact_atoms_over_3.6_angstrom_from_the_semiconductors": 34, "structure_from_the_learned_potential": {"lattice_angstrom": [[4.013, 8.027, 0.0], [-8.027, 8.027, 0.0], [1.884, 3.895, 35.21]], "species": ["Ir", "W", "W", "Ir", "Ir", "Ir", "W", "W", "Ir", "Ir", "Ir", "Ir", "Ir", "Ir", "Ir", "Ir", "Ge", "Ir", "Ge", "Ir", "Ir", "Ir", "Ir", "Ir", "Ge", "Ge", "Ge", "Ge", "Ge", "Ir", "Ge", "Ge", "Ge", "Ge", "Ge", "Ge", "Ge", "Ge", "Ge", "Ge", "Ge", "Ge", "Ge", "Ge", "Ge", "Ge", "Ge", "Ge", "Ge", "Ge", "Ge", "Ge", "Ge", "Ge", "Ge", "Ge", "Ge", "Ge", "Ge", "Ge", "Ge", "Ge", "Ge", "Ge", "Ge", "Ge", "Ge", "Ge", "Ge", "Ge", "Ge", "Ge", "Ge", "Ge", "Ge", "Ge", "Ge", "Ge", "Ge", "Ge", "Ge", "Ge", "Ge", "Ge", "Ge", "Ge", "Ge", "Ge", "Ge", "Ge", "Ge", "Ge", "Ge", "Ge", "Ge", "Ge", "Ge", "Ge", "Ge", "Ge", "Ge", "Ge", "Ge", "Ge", "Ge", "Ge", "Ge", "Ge", "Ge", "Ge", "Ge", "Ge", "Ge", "Ge", "Ge", "Ge", "Ir", "Ge", "Ir", "Ge", "Ir", "Ge", "Ge", "Ge", "Ge", "Ir", "Ir", "Ir", "Ir", "Ge", "Ge", "Ge", "Ir", "Ir", "Ir", "Ir", "Ir", "Ir", "Ir", "Ir", "W", "W", "W", "Ir", "W", "Ir", "Ir", "Ir", "W", "W", "W", "W", "Ir", "Ir", "Ir", "Ir", "Ir", "Ir", "Ir", "Ir", "Ir", "Ir", "Ir", "Ir", "Ir", "Ir", "Ir", "Ir", "Ir", "Ir", "Ir", "Ir", "Ir", "Ir", "Ir", "Ir", "W", "W", "W", "W"], "cartesian_positions_angstrom": [[-5.928, 12.03, -14.818], [-0.462, 5.017, -14.842], [-3.407, 10.985, -14.799], [-2.937, 5.988, -14.762], [-0.916, 10.007, -14.73], [-7.923, 8.009, -14.719], [-5.427, 6.992, -14.718], [1.588, 9.025, -14.703], [-0.675, 7.517, -14.032], [-0.115, 2.573, -14.024], [-3.176, 8.482, -14.018], [-1.211, 12.533, -13.977], [-2.666, 3.49, -13.953], [-3.714, 13.46, -13.938], [1.844, 6.536, -13.917], [-5.655, 9.514, -13.928], [0.621, 4.561, -12.517], [-1.587, 5.653, -12.463], [-4.434, 11.579, -12.391], [-2.296, 10.38, -12.363], [2.9, 8.73, -12.37], [-6.572, 7.418, -12.334], [0.341, 9.405, -12.289], [-4.152, 6.081, -11.891], [-0.243, 11.69, -11.855], [-4.72, 14.421, -11.79], [-7.062, 9.809, -11.78], [-4.229, 8.533, -11.763], [-0.1, 7.225, -11.346], [-6.129, 11.73, -10.664], [1.897, 9.787, -10.351], [-5.898, 6.204, -10.195], [-2.377, 6.009, -10.134], [-2.436, 10.123, -9.907], [1.714, 6.129, -9.923], [-4.921, 9.859, -9.657], [-2.055, 3.887, -8.826], [-2.08, 12.204, -8.644], [-1.982, 8.019, -8.612], [2.039, 8.098, -8.506], [-5.873, 7.97, -8.447], [1.982, 4.062, -8.281], [-0.008, 12.013, -7.258], [-0.161, 3.993, -7.15], [0.003, 8.02, -7.13], [-7.96, 8.068, -7.137], [-3.902, 7.958, -7.028], [-3.949, 12.127, -7.034], [-0.011, 2.021, -5.685], [-0.027, 6.006, -5.701], [-0.018, 10.045, -5.724], [-3.986, 5.933, -5.684], [-3.992, 10.039, -5.68], [-4.004, 14.122, -5.651], [-6.02, 6.02, -4.257], [-6.02, 10.033, -4.257], [2.007, 6.02, -4.257], [-2.007, 2.007, -4.257], [-2.007, 6.02, -4.257], [-2.007, 10.033, -4.257], [-6.02, 8.027, -2.838], [-6.02, 12.04, -2.838], [2.007, 8.027, -2.838], [-2.007, 4.013, -2.838], [-2.007, 8.027, -2.838], [-2.007, 12.04, -2.838], [-4.013, 4.013, -1.419], [-4.013, 8.027, -1.419], [-4.013, 12.04, -1.419], [-8.027, 8.027, -1.419], [0.0, 4.013, -1.419], [0.0, 8.027, -1.419], [-4.013, 6.02, 0.0], [-4.013, 10.033, 0.0], [-4.013, 14.047, 0.0], [0.0, 2.007, 0.0], [0.0, 6.02, 0.0], [0.0, 10.033, 0.0], [-2.007, 2.007, 1.419], [-2.007, 6.02, 1.419], [-2.007, 10.033, 1.419], [-6.02, 6.02, 1.419], [-6.02, 10.033, 1.419], [2.007, 6.02, 1.419], [-2.007, 4.013, 2.838], [-2.007, 8.027, 2.838], [-2.007, 12.04, 2.838], [-6.02, 8.027, 2.838], [-6.02, 12.04, 2.838], [2.007, 8.027, 2.838], [-8.027, 8.027, 4.257], [0.0, 4.013, 4.257], [0.0, 8.027, 4.257], [-4.013, 4.013, 4.257], [-4.013, 8.027, 4.257], [-4.013, 12.04, 4.257], [0.008, 2.005, 5.684], [-0.06, 6.026, 5.708], [-0.032, 10.011, 5.689], [-3.957, 6.036, 5.704], [-4.032, 10.03, 5.696], [-4.003, 14.046, 5.65], [-6.006, 6.084, 7.038], [1.998, 5.959, 7.034], [-2.01, 1.988, 7.078], [-2.035, 10.04, 7.137], [-6.039, 9.953, 7.149], [-2.008, 6.031, 7.273], [-1.899, 12.114, 8.404], [2.175, 7.964, 8.411], [-5.988, 11.995, 8.467], [-2.229, 3.919, 8.576], [-5.924, 7.967, 8.629], [-2.278, 8.132, 8.732], [-3.928, 12.206, 9.73], [0.205, 7.905, 9.838], [-4.147, 4.691, 9.895], [-3.96, 15.931, 10.143], [-4.194, 7.874, 10.359], [0.558, 3.966, 10.419], [-1.785, 3.851, 10.968], [-3.407, 10.197, 11.005], [-5.64, 6.044, 11.198], [1.668, 9.536, 11.219], [-2.639, 6.219, 11.235], [-1.595, 8.541, 11.372], [-0.148, 6.098, 11.434], [0.068, 1.93, 11.694], [-3.862, 13.594, 11.688], [-0.462, 11.294, 11.747], [-5.692, 9.308, 11.784], [2.08, 6.576, 11.806], [-4.791, 11.374, 13.218], [-4.264, 6.508, 13.236], [-2.275, 10.441, 13.268], [0.646, 4.268, 13.278], [0.168, 9.342, 13.299], [-6.804, 7.48, 13.325], [2.688, 8.377, 13.374], [-1.812, 5.306, 13.376], [-1.536, 2.852, 14.039], [-2.571, 12.957, 14.029], [0.419, 6.827, 14.062], [-2.029, 7.935, 14.076], [-4.519, 8.914, 14.182], [-5.069, 13.855, 14.135], [-0.055, 11.942, 14.129], [-7.054, 9.908, 14.218], [-3.048, 5.898, 15.637], [-1.036, 9.914, 15.654], [-6.054, 11.902, 15.622], [-4.066, 15.897, 15.665], [-5.56, 6.894, 15.666], [-3.521, 10.924, 15.65], [-0.528, 4.86, 15.701], [1.444, 8.88, 15.668], [-3.301, 8.39, 16.496], [-1.298, 12.409, 16.485], [1.694, 6.364, 16.484], [-0.307, 2.349, 16.506], [-0.779, 7.393, 16.458], [-2.77, 3.389, 16.46], [-3.768, 13.416, 16.481], [-5.766, 9.419, 16.513], [-4.315, 6.384, 18.058], [-2.307, 10.386, 18.038], [0.714, 4.364, 18.077], [2.706, 8.371, 18.038], [-1.78, 5.402, 18.043], [0.218, 9.41, 18.028], [-4.774, 11.42, 18.082], [-6.797, 7.407, 18.045], [0.449, 6.892, 18.833], [-1.53, 2.883, 18.855], [-2.547, 12.899, 18.854], [-4.56, 8.899, 18.87], [-2.05, 7.887, 18.956], [-0.026, 11.907, 18.875], [-5.051, 13.906, 18.914], [-7.056, 9.915, 18.95]]}, "structure_relaxed_in_r2scan": {"lattice_angstrom": [[4.013, 8.027, 0.0], [-8.027, 8.027, 0.0], [1.906, 3.929, 35.148]], "species": ["Ir", "W", "W", "Ir", "Ir", "Ir", "W", "W", "Ir", "Ir", "Ir", "Ir", "Ir", "Ir", "Ir", "Ir", "Ge", "Ir", "Ge", "Ir", "Ir", "Ir", "Ir", "Ir", "Ge", "Ge", "Ge", "Ge", "Ge", "Ir", "Ge", "Ge", "Ge", "Ge", "Ge", "Ge", "Ge", "Ge", "Ge", "Ge", "Ge", "Ge", "Ge", "Ge", "Ge", "Ge", "Ge", "Ge", "Ge", "Ge", "Ge", "Ge", "Ge", "Ge", "Ge", "Ge", "Ge", "Ge", "Ge", "Ge", "Ge", "Ge", "Ge", "Ge", "Ge", "Ge", "Ge", "Ge", "Ge", "Ge", "Ge", "Ge", "Ge", "Ge", "Ge", "Ge", "Ge", "Ge", "Ge", "Ge", "Ge", "Ge", "Ge", "Ge", "Ge", "Ge", "Ge", "Ge", "Ge", "Ge", "Ge", "Ge", "Ge", "Ge", "Ge", "Ge", "Ge", "Ge", "Ge", "Ge", "Ge", "Ge", "Ge", "Ge", "Ge", "Ge", "Ge", "Ge", "Ge", "Ge", "Ge", "Ge", "Ge", "Ge", "Ge", "Ge", "Ir", "Ge", "Ir", "Ge", "Ir", "Ge", "Ge", "Ge", "Ge", "Ir", "Ir", "Ir", "Ir", "Ge", "Ge", "Ge", "Ir", "Ir", "Ir", "Ir", "Ir", "Ir", "Ir", "Ir", "W", "W", "W", "Ir", "W", "Ir", "Ir", "Ir", "W", "W", "W", "W", "Ir", "Ir", "Ir", "Ir", "Ir", "Ir", "Ir", "Ir", "Ir", "Ir", "Ir", "Ir", "Ir", "Ir", "Ir", "Ir", "Ir", "Ir", "Ir", "Ir", "Ir", "Ir", "Ir", "Ir", "W", "W", "W", "W"], "cartesian_positions_angstrom": [[-5.944, 11.993, -14.782], [-0.479, 4.982, -14.808], [-3.422, 10.952, -14.762], [-2.939, 5.97, -14.715], [-0.951, 9.959, -14.689], [-7.94, 7.98, -14.707], [-5.447, 6.976, -14.659], [1.57, 8.985, -14.64], [-0.715, 7.466, -13.988], [-0.128, 2.533, -13.988], [-3.183, 8.463, -13.967], [-1.186, 12.524, -13.951], [-2.706, 3.442, -13.927], [-3.734, 13.438, -13.918], [1.839, 6.494, -13.886], [-5.683, 9.492, -13.869], [0.621, 4.537, -12.521], [-1.613, 5.553, -12.418], [-4.47, 11.548, -12.379], [-2.287, 10.419, -12.34], [2.875, 8.656, -12.373], [-6.647, 7.404, -12.339], [0.314, 9.404, -12.3], [-4.166, 6.151, -11.919], [-0.23, 11.725, -11.81], [-4.76, 14.349, -11.73], [-7.121, 9.8, -11.724], [-4.28, 8.593, -11.714], [-0.222, 7.246, -11.31], [-6.162, 11.755, -10.65], [1.877, 9.746, -10.352], [-5.89, 6.28, -10.176], [-2.421, 6.022, -10.12], [-2.463, 10.186, -9.872], [1.611, 6.126, -9.889], [-4.925, 9.902, -9.631], [-2.035, 3.893, -8.819], [-2.047, 12.247, -8.632], [-1.976, 8.056, -8.629], [2.024, 8.082, -8.469], [-5.872, 8.026, -8.421], [2.011, 4.091, -8.256], [0.01, 12.025, -7.236], [-0.14, 3.984, -7.135], [-0.011, 8.024, -7.112], [-7.962, 8.07, -7.118], [-3.892, 7.963, -7.025], [-3.92, 12.133, -7.028], [-0.013, 2.018, -5.668], [-0.025, 6.014, -5.694], [-0.02, 10.051, -5.713], [-3.978, 5.944, -5.678], [-3.988, 10.036, -5.678], [-4.007, 14.122, -5.642], [-6.02, 6.02, -4.257], [-6.02, 10.033, -4.257], [2.007, 6.02, -4.257], [-2.007, 2.007, -4.257], [-2.007, 6.02, -4.257], [-2.007, 10.033, -4.257], [-6.02, 8.027, -2.838], [-6.02, 12.04, -2.838], [2.007, 8.027, -2.838], [-2.007, 4.013, -2.838], [-2.007, 8.027, -2.838], [-2.007, 12.04, -2.838], [-4.013, 4.013, -1.419], [-4.013, 8.027, -1.419], [-4.013, 12.04, -1.419], [-8.027, 8.027, -1.419], [0.0, 4.013, -1.419], [0.0, 8.027, -1.419], [-4.013, 6.02, 0.0], [-4.013, 10.033, 0.0], [-4.013, 14.047, 0.0], [0.0, 2.007, 0.0], [0.0, 6.02, 0.0], [0.0, 10.033, 0.0], [-2.007, 2.007, 1.419], [-2.007, 6.02, 1.419], [-2.007, 10.033, 1.419], [-6.02, 6.02, 1.419], [-6.02, 10.033, 1.419], [2.007, 6.02, 1.419], [-2.007, 4.013, 2.838], [-2.007, 8.027, 2.838], [-2.007, 12.04, 2.838], [-6.02, 8.027, 2.838], [-6.02, 12.04, 2.838], [2.007, 8.027, 2.838], [-8.027, 8.027, 4.257], [0.0, 4.013, 4.257], [0.0, 8.027, 4.257], [-4.013, 4.013, 4.257], [-4.013, 8.027, 4.257], [-4.013, 12.04, 4.257], [0.017, 2.003, 5.67], [-0.032, 6.033, 5.696], [-0.026, 10.01, 5.68], [-3.954, 6.038, 5.695], [-4.037, 10.029, 5.686], [-3.992, 14.046, 5.651], [-5.992, 6.101, 7.044], [2.012, 5.972, 7.042], [-2.001, 2.0, 7.058], [-2.038, 10.042, 7.113], [-6.04, 9.951, 7.144], [-1.989, 6.058, 7.249], [-1.924, 12.093, 8.394], [2.169, 7.99, 8.41], [-5.989, 11.998, 8.468], [-2.167, 3.942, 8.524], [-5.931, 7.983, 8.64], [-2.292, 8.151, 8.711], [-3.938, 12.232, 9.746], [0.165, 7.867, 9.781], [-4.134, 4.616, 9.848], [-3.962, 15.938, 10.105], [-4.173, 7.928, 10.37], [0.52, 3.939, 10.393], [-1.823, 3.813, 10.941], [-3.386, 10.214, 11.03], [-5.605, 6.022, 11.106], [1.628, 9.505, 11.221], [-2.673, 6.185, 11.212], [-1.58, 8.51, 11.382], [-0.167, 6.082, 11.412], [0.041, 1.924, 11.682], [-3.822, 13.646, 11.697], [-0.455, 11.288, 11.736], [-5.708, 9.349, 11.747], [2.069, 6.533, 11.791], [-4.785, 11.365, 13.181], [-4.261, 6.476, 13.193], [-2.244, 10.45, 13.272], [0.678, 4.287, 13.265], [0.159, 9.354, 13.309], [-6.742, 7.531, 13.297], [2.651, 8.347, 13.371], [-1.812, 5.276, 13.351], [-1.507, 2.837, 14.011], [-2.586, 12.982, 13.992], [0.413, 6.822, 14.045], [-2.024, 7.925, 14.088], [-4.496, 8.892, 14.144], [-5.083, 13.804, 14.136], [-0.052, 11.948, 14.14], [-7.03, 9.935, 14.209], [-3.047, 5.891, 15.597], [-1.038, 9.913, 15.631], [-6.052, 11.896, 15.601], [-4.057, 15.902, 15.591], [-5.548, 6.899, 15.672], [-3.52, 10.916, 15.645], [-0.529, 4.865, 15.693], [1.438, 8.876, 15.667], [-3.299, 8.388, 16.476], [-1.29, 12.41, 16.478], [1.694, 6.36, 16.471], [-0.3, 2.341, 16.486], [-0.778, 7.392, 16.454], [-2.772, 3.393, 16.456], [-3.758, 13.43, 16.457], [-5.756, 9.421, 16.492], [-4.311, 6.39, 18.043], [-2.297, 10.385, 18.02], [0.722, 4.357, 18.031], [2.71, 8.367, 18.011], [-1.782, 5.403, 18.013], [0.228, 9.409, 18.01], [-4.764, 11.436, 18.05], [-6.794, 7.412, 18.015], [0.443, 6.882, 18.802], [-1.525, 2.882, 18.817], [-2.541, 12.902, 18.822], [-4.544, 8.912, 18.845], [-2.047, 7.889, 18.943], [-0.026, 11.906, 18.866], [-5.044, 13.918, 18.896], [-7.051, 9.909, 18.94]]}}, {"contact_face": "(0001)", "contact_strains_percent": [3.0, -0.9], "area_angstrom2": 80.5, "formula": "Ge87Ir73W24", "electron_barrier_eV": 0.58, "hole_barrier_eV": 0.07, "interface_energy_J_per_m2": 1.49, "rough_electron_barriers_at_the_semiconductors_upper_and_lower_faces_from_the_field_in_its_middle_eV": [0.47, 0.69], "k_mesh": [6, 2, 1], "largest_force_eV_per_angstrom": 0.1, "relaxation_settled": true, "thickest_mixed_layer_angstrom": 0.3, "contact_atoms": 97, "contact_atoms_over_3.6_angstrom_from_the_semiconductors": 72, "structure_from_the_learned_potential": {"lattice_angstrom": [[4.013, 4.013, 0.0], [-12.04, 8.027, 0.0], [-1.073, 1.163, 42.367]], "species": ["W", "W", "W", "Ir", "Ir", "Ir", "Ir", "Ir", "Ir", "Ir", "Ir", "Ir", "Ir", "W", "Ir", "W", "Ir", "W", "Ir", "Ir", "Ir", "Ir", "Ir", "Ir", "Ge", "Ge", "Ge", "Ge", "Ge", "Ge", "Ge", "Ge", "Ge", "Ge", "Ge", "Ge", "Ge", "Ge", "Ge", "Ge", "Ge", "Ge", "Ge", "Ge", "Ge", "Ge", "Ge", "Ge", "Ge", "Ge", "Ge", "Ge", "Ge", "Ge", "Ge", "Ge", "Ge", "Ge", "Ge", "Ge", "Ge", "Ge", "Ge", "Ge", "Ge", "Ge", "Ge", "Ge", "Ge", "Ge", "Ge", "Ge", "Ge", "Ge", "Ge", "Ge", "Ge", "Ge", "Ge", "Ge", "Ge", "Ge", "Ge", "Ge", "Ge", "Ge", "Ge", "Ge", "Ge", "Ge", "Ge", "Ge", "Ge", "Ge", "Ge", "Ge", "Ge", "Ge", "Ge", "Ge", "Ge", "Ge", "Ge", "Ge", "Ge", "Ir", "Ge", "Ge", "Ge", "Ge", "Ge", "Ge", "Ir", "Ir", "Ir", "Ir", "Ir", "Ir", "Ir", "Ir", "W", "W", "Ir", "W", "Ir", "Ir", "Ir", "Ir", "Ir", "Ir", "Ir", "Ir", "Ir", "W", "W", "W", "Ir", "Ir", "Ir", "Ir", "Ir", "Ir", "Ir", "Ir", "Ir", "W", "W", "W", "Ir", "Ir", "Ir", "Ir", "Ir", "Ir", "Ir", "Ir", "Ir", "W", "W", "W", "Ir", "Ir", "Ir", "Ir", "Ir", "Ir", "Ir", "Ir", "Ir", "W", "W", "W", "Ir", "Ir", "Ir", "Ir", "Ir", "Ir", "Ir", "Ir", "Ir", "W", "W", "W"], "cartesian_positions_angstrom": [[0.217, 5.691, -14.316], [-5.118, 7.053, -14.27], [-10.462, 8.381, -14.228], [-1.752, 3.698, -14.31], [-4.436, 4.364, -14.301], [-1.074, 1.028, -14.271], [-5.787, 9.716, -14.257], [-7.107, 5.013, -14.273], [-7.776, 7.72, -14.25], [-2.443, 6.363, -14.273], [0.929, 3.016, -14.249], [-8.438, 10.397, -14.244], [-2.233, 2.18, -12.151], [-8.206, 6.166, -12.131], [-5.529, 5.529, -12.127], [-2.92, 4.8, -12.183], [-0.199, 4.191, -12.135], [2.525, 3.502, -12.148], [-8.914, 8.846, -12.089], [-3.589, 7.497, -12.101], [-6.198, 8.173, -12.1], [-0.864, 6.869, -12.111], [-6.909, 10.86, -12.064], [0.448, 1.507, -11.967], [0.233, 5.678, -10.2], [-2.417, 6.396, -10.109], [-9.979, 9.772, -10.039], [-5.691, 10.073, -9.984], [-1.048, 1.97, -9.987], [-6.604, 6.144, -9.985], [-1.946, 4.082, -8.771], [2.126, 3.939, -8.677], [-6.066, 8.08, -8.551], [-6.138, 4.176, -8.477], [-9.997, 7.956, -8.41], [0.044, 4.061, -7.215], [-3.979, 4.004, -7.225], [-8.03, 11.995, -7.076], [-4.09, 8.007, -7.056], [-7.998, 8.066, -7.041], [-0.004, 2.038, -5.73], [-8.032, 6.021, -5.666], [-8.025, 10.042, -5.626], [0.015, 6.035, -5.726], [-4.015, 5.968, -5.694], [-6.02, 10.033, -4.257], [-2.007, 6.02, -4.257], [-6.02, 6.02, -4.257], [2.007, 2.007, -4.257], [-2.007, 2.007, -4.257], [-10.033, 8.027, -2.838], [-2.007, 8.027, -2.838], [-6.02, 8.027, -2.838], [2.007, 4.013, -2.838], [-2.007, 4.013, -2.838], [-4.013, 8.027, -1.419], [0.0, 4.013, -1.419], [-4.013, 4.013, -1.419], [-8.027, 8.027, -1.419], [4.013, 4.013, -1.419], [-8.027, 6.02, 0.0], [0.0, 6.02, 0.0], [-4.013, 6.02, 0.0], [-8.027, 10.033, 0.0], [0.0, 2.007, 0.0], [-2.007, 6.02, 1.419], [2.007, 2.007, 1.419], [-2.007, 2.007, 1.419], [-6.02, 6.02, 1.419], [-6.02, 10.033, 1.419], [-2.007, 8.027, 2.838], [2.007, 4.013, 2.838], [-2.007, 4.013, 2.838], [-6.02, 8.027, 2.838], [-10.033, 8.027, 2.838], [0.0, 4.013, 4.257], [-8.027, 8.027, 4.257], [4.013, 4.013, 4.257], [-4.013, 4.013, 4.257], [-4.013, 8.027, 4.257], [-0.002, 6.012, 5.72], [-8.062, 10.044, 5.655], [-0.038, 2.017, 5.703], [-3.975, 6.012, 5.681], [-8.006, 6.012, 5.658], [-6.033, 10.022, 7.012], [-5.99, 6.001, 7.072], [1.983, 2.072, 7.1], [-2.005, 5.957, 7.176], [-2.026, 2.029, 7.196], [-10.012, 8.02, 8.387], [-6.053, 8.038, 8.446], [-1.986, 8.019, 8.515], [1.968, 4.029, 8.635], [-2.049, 3.99, 8.732], [-4.035, 8.147, 9.825], [-11.932, 7.952, 9.861], [-8.069, 7.985, 9.858], [-4.134, 3.962, 10.119], [-0.017, 3.998, 10.204], [-7.887, 9.964, 11.26], [-4.217, 6.182, 11.253], [-8.047, 6.06, 11.371], [0.259, 1.807, 11.413], [0.144, 5.406, 12.387], [-4.331, 3.821, 12.611], [-6.106, 6.719, 12.775], [-5.988, 9.714, 12.835], [2.507, 4.912, 12.865], [-2.579, 6.928, 12.879], [-9.721, 9.932, 12.878], [-1.837, 3.745, 12.911], [-0.113, 4.256, 14.846], [-2.832, 4.891, 14.863], [2.565, 3.52, 14.86], [-5.483, 5.474, 14.864], [-8.824, 8.829, 14.922], [-6.782, 10.89, 14.921], [-8.177, 6.221, 14.948], [-2.071, 2.179, 14.96], [-6.162, 8.187, 14.984], [0.563, 1.492, 15.004], [-3.525, 7.528, 14.998], [-0.796, 6.876, 15.013], [-11.985, 7.977, 17.078], [-9.967, 9.996, 17.086], [-6.621, 6.61, 17.093], [-0.572, 2.659, 17.099], [-1.288, 5.273, 17.095], [-7.31, 9.323, 17.095], [-3.272, 3.311, 17.099], [-5.948, 3.975, 17.114], [-4.628, 8.662, 17.121], [-9.296, 7.305, 17.099], [1.391, 4.621, 17.116], [-3.969, 5.974, 17.125], [-2.163, 2.174, 19.296], [-8.861, 8.868, 19.3], [-3.512, 7.527, 19.306], [2.525, 3.518, 19.305], [-8.181, 6.2, 19.312], [-2.83, 4.856, 19.307], [-0.15, 4.195, 19.306], [-6.848, 10.885, 19.301], [-5.509, 5.533, 19.309], [-0.833, 6.859, 19.312], [0.51, 1.516, 19.32], [-6.192, 8.202, 19.315], [-1.269, 5.304, 21.5], [-11.974, 7.982, 21.503], [-6.625, 6.646, 21.503], [-3.286, 3.291, 21.495], [-9.977, 9.983, 21.503], [-4.631, 8.647, 21.498], [-5.964, 3.969, 21.496], [-0.611, 2.632, 21.5], [-7.305, 9.326, 21.502], [1.408, 4.634, 21.508], [-9.3, 7.311, 21.506], [-3.948, 5.97, 21.503], [-2.165, 2.177, 23.697], [-8.861, 8.87, 23.703], [-3.51, 7.529, 23.687], [2.526, 3.514, 23.707], [-8.185, 6.191, 23.696], [-2.828, 4.849, 23.69], [-0.153, 4.187, 23.695], [-6.848, 10.886, 23.704], [-5.512, 5.528, 23.691], [-0.832, 6.868, 23.688], [0.507, 1.517, 23.706], [-6.187, 8.21, 23.697], [-1.263, 5.302, 25.882], [-11.972, 7.986, 25.91], [-6.629, 6.648, 25.885], [-3.292, 3.29, 25.887], [-9.979, 9.984, 25.91], [-4.633, 8.642, 25.887], [-5.971, 3.967, 25.878], [-0.604, 2.634, 25.901], [-7.305, 9.324, 25.895], [1.409, 4.634, 25.887], [-9.302, 7.312, 25.898], [-3.949, 5.975, 25.864]]}, "structure_relaxed_in_r2scan": {"lattice_angstrom": [[4.013, 4.013, 0.0], [-12.04, 8.027, 0.0], [-1.045, 1.16, 42.25]], "species": ["W", "W", "W", "Ir", "Ir", "Ir", "Ir", "Ir", "Ir", "Ir", "Ir", "Ir", "Ir", "W", "Ir", "W", "Ir", "W", "Ir", "Ir", "Ir", "Ir", "Ir", "Ir", "Ge", "Ge", "Ge", "Ge", "Ge", "Ge", "Ge", "Ge", "Ge", "Ge", "Ge", "Ge", "Ge", "Ge", "Ge", "Ge", "Ge", "Ge", "Ge", "Ge", "Ge", "Ge", "Ge", "Ge", "Ge", "Ge", "Ge", "Ge", "Ge", "Ge", "Ge", "Ge", "Ge", "Ge", "Ge", "Ge", "Ge", "Ge", "Ge", "Ge", "Ge", "Ge", "Ge", "Ge", "Ge", "Ge", "Ge", "Ge", "Ge", "Ge", "Ge", "Ge", "Ge", "Ge", "Ge", "Ge", "Ge", "Ge", "Ge", "Ge", "Ge", "Ge", "Ge", "Ge", "Ge", "Ge", "Ge", "Ge", "Ge", "Ge", "Ge", "Ge", "Ge", "Ge", "Ge", "Ge", "Ge", "Ge", "Ge", "Ge", "Ge", "Ir", "Ge", "Ge", "Ge", "Ge", "Ge", "Ge", "Ir", "Ir", "Ir", "Ir", "Ir", "Ir", "Ir", "Ir", "W", "W", "Ir", "W", "Ir", "Ir", "Ir", "Ir", "Ir", "Ir", "Ir", "Ir", "Ir", "W", "W", "W", "Ir", "Ir", "Ir", "Ir", "Ir", "Ir", "Ir", "Ir", "Ir", "W", "W", "W", "Ir", "Ir", "Ir", "Ir", "Ir", "Ir", "Ir", "Ir", "Ir", "W", "W", "W", "Ir", "Ir", "Ir", "Ir", "Ir", "Ir", "Ir", "Ir", "Ir", "W", "W", "W", "Ir", "Ir", "Ir", "Ir", "Ir", "Ir", "Ir", "Ir", "Ir", "W", "W", "W"], "cartesian_positions_angstrom": [[0.201, 5.695, -14.271], [-5.149, 7.052, -14.232], [-10.482, 8.382, -14.19], [-1.768, 3.692, -14.298], [-4.44, 4.366, -14.29], [-1.095, 1.009, -14.268], [-5.806, 9.704, -14.27], [-7.128, 5.005, -14.267], [-7.796, 7.732, -14.252], [-2.468, 6.351, -14.28], [0.906, 2.999, -14.255], [-8.453, 10.389, -14.246], [-2.255, 2.175, -12.153], [-8.234, 6.148, -12.116], [-5.578, 5.525, -12.148], [-2.924, 4.787, -12.164], [-0.232, 4.194, -12.15], [2.498, 3.493, -12.146], [-8.946, 8.882, -12.11], [-3.602, 7.483, -12.131], [-6.217, 8.156, -12.101], [-0.902, 6.866, -12.099], [-6.9, 10.833, -12.083], [0.42, 1.524, -11.944], [0.169, 5.637, -10.186], [-2.498, 6.377, -10.11], [-10.019, 9.778, -10.033], [-5.702, 10.115, -9.95], [-1.159, 1.973, -9.936], [-6.57, 6.166, -9.983], [-1.913, 4.08, -8.696], [2.132, 3.93, -8.642], [-6.05, 8.103, -8.551], [-6.144, 4.17, -8.491], [-9.979, 7.973, -8.39], [0.066, 4.044, -7.166], [-3.984, 4.013, -7.215], [-8.01, 11.99, -7.06], [-4.08, 8.008, -7.044], [-7.981, 8.078, -7.027], [-0.004, 2.027, -5.71], [-8.031, 6.027, -5.667], [-8.021, 10.041, -5.613], [0.024, 6.036, -5.717], [-4.018, 5.98, -5.686], [-6.02, 10.033, -4.257], [-2.007, 6.02, -4.257], [-6.02, 6.02, -4.257], [2.007, 2.007, -4.257], [-2.007, 2.007, -4.257], [-10.033, 8.027, -2.838], [-2.007, 8.027, -2.838], [-6.02, 8.027, -2.838], [2.007, 4.013, -2.838], [-2.007, 4.013, -2.838], [-4.013, 8.027, -1.419], [0.0, 4.013, -1.419], [-4.013, 4.013, -1.419], [-8.027, 8.027, -1.419], [4.013, 4.013, -1.419], [-8.027, 6.02, 0.0], [0.0, 6.02, 0.0], [-4.013, 6.02, 0.0], [-8.027, 10.033, 0.0], [0.0, 2.007, 0.0], [-2.007, 6.02, 1.419], [2.007, 2.007, 1.419], [-2.007, 2.007, 1.419], [-6.02, 6.02, 1.419], [-6.02, 10.033, 1.419], [-2.007, 8.027, 2.838], [2.007, 4.013, 2.838], [-2.007, 4.013, 2.838], [-6.02, 8.027, 2.838], [-10.033, 8.027, 2.838], [0.0, 4.013, 4.257], [-8.027, 8.027, 4.257], [4.013, 4.013, 4.257], [-4.013, 4.013, 4.257], [-4.013, 8.027, 4.257], [0.004, 6.009, 5.723], [-8.065, 10.045, 5.661], [-0.028, 2.018, 5.706], [-3.98, 6.01, 5.685], [-8.012, 6.011, 5.657], [-6.033, 10.025, 7.015], [-5.997, 6.005, 7.072], [1.984, 2.075, 7.121], [-2.006, 5.953, 7.173], [-2.016, 2.022, 7.196], [-10.019, 8.019, 8.394], [-6.064, 8.036, 8.449], [-1.988, 8.01, 8.507], [1.961, 4.046, 8.662], [-2.043, 3.976, 8.736], [-4.04, 8.164, 9.799], [-11.93, 7.96, 9.876], [-8.074, 7.995, 9.851], [-4.14, 3.978, 10.112], [-0.033, 4.033, 10.257], [-7.856, 9.968, 11.266], [-4.223, 6.197, 11.25], [-8.035, 6.061, 11.377], [0.332, 1.83, 11.431], [0.168, 5.454, 12.474], [-4.411, 3.909, 12.6], [-6.109, 6.687, 12.781], [-5.963, 9.769, 12.852], [2.558, 4.966, 12.869], [-2.604, 6.912, 12.884], [-9.679, 9.923, 12.881], [-1.858, 3.683, 12.845], [-0.121, 4.265, 14.864], [-2.81, 4.903, 14.839], [2.558, 3.52, 14.85], [-5.493, 5.466, 14.884], [-8.861, 8.841, 14.955], [-6.773, 10.868, 14.95], [-8.175, 6.223, 14.945], [-2.087, 2.177, 14.981], [-6.179, 8.18, 14.971], [0.533, 1.492, 14.956], [-3.516, 7.544, 15.009], [-0.79, 6.871, 15.005], [-11.972, 8.009, 17.068], [-9.981, 9.994, 17.085], [-6.628, 6.609, 17.1], [-0.581, 2.681, 17.072], [-1.292, 5.29, 17.082], [-7.32, 9.324, 17.086], [-3.283, 3.322, 17.092], [-5.952, 3.977, 17.108], [-4.621, 8.676, 17.13], [-9.29, 7.294, 17.063], [1.401, 4.623, 17.081], [-3.965, 5.977, 17.072], [-2.14, 2.172, 19.273], [-8.839, 8.857, 19.28], [-3.494, 7.519, 19.281], [2.538, 3.514, 19.275], [-8.167, 6.192, 19.295], [-2.818, 4.85, 19.283], [-0.137, 4.181, 19.278], [-6.825, 10.872, 19.282], [-5.486, 5.516, 19.281], [-0.822, 6.855, 19.267], [0.519, 1.51, 19.27], [-6.181, 8.196, 19.262], [-1.27, 5.314, 21.45], [-11.977, 7.995, 21.458], [-6.627, 6.654, 21.46], [-3.288, 3.296, 21.447], [-9.98, 9.991, 21.454], [-4.632, 8.656, 21.454], [-5.966, 3.977, 21.446], [-0.613, 2.642, 21.452], [-7.309, 9.338, 21.459], [1.412, 4.634, 21.454], [-9.297, 7.315, 21.457], [-3.946, 5.974, 21.453], [-2.155, 2.171, 23.631], [-8.848, 8.866, 23.637], [-3.497, 7.522, 23.622], [2.536, 3.504, 23.64], [-8.17, 6.185, 23.631], [-2.814, 4.838, 23.619], [-0.137, 4.183, 23.631], [-6.834, 10.878, 23.634], [-5.492, 5.521, 23.619], [-0.826, 6.866, 23.624], [0.516, 1.513, 23.637], [-6.179, 8.207, 23.63], [-1.272, 5.311, 25.793], [-11.984, 7.999, 25.822], [-6.634, 6.662, 25.793], [-3.291, 3.308, 25.792], [-9.983, 9.996, 25.82], [-4.637, 8.661, 25.798], [-5.968, 3.982, 25.79], [-0.61, 2.641, 25.8], [-7.306, 9.335, 25.802], [1.404, 4.636, 25.815], [-9.301, 7.318, 25.834], [-3.948, 5.977, 25.792]]}}], "notes_on_the_results": {"notes": ["at hole barriers under 0.02 eV the Fermi level is inside r²SCAN's own valence band, whose holes may hold the barrier up", "in 2 of its 3 cells the two crystals have mixed, so the interface isn't abrupt: the barrier there is that of the mixed layer found, and not of the contact's own crystal and face, and the interface energy includes the heat of that reaction, as far as this thin cell and short search let it go", "the search could add or remove atoms at the chemical potentials given, as if from a reservoir, and the interface energy includes what that gained; had the two crystals been their only source, with pure elements left over, the same cells would give 1.34 J/m², or less if those elements reacted in turn"]}, "run_times": ["structure search with the learned potential PET-MAD, 4 runs (151 to 190 atoms): 722 to 1,223 s each on 16 vCPUs (AMD EPYC, Intel Xeon).", "r²SCAN relaxation in our DFT code (190 atoms): 188 s on 60 vCPUs (AMD EPYC).", "r²SCAN single point in our DFT code (190 atoms): 528 s on 60 vCPUs (AMD EPYC).", "r²SCAN relaxation in our DFT code, 2 runs (180 to 184 atoms): 362 to 384 s each on 16 vCPUs (AMD EPYC).", "r²SCAN single point in our DFT code, 2 runs (180 to 184 atoms): 269 to 281 s each on 60 vCPUs (AMD EPYC)."]}